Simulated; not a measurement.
{"material": "monolayer GaSe on Ti(10-11)", "family": "contacts to monolayer semiconductors", "design": {"channel": "GaSe", "contact": "Ti", "face": "(10-11)"}, "system": "monolayer GaSe on Ti(10-11)", "channel": "GaSe", "contact": "Ti", "contact_structure": "hcp", "contact_face": "(10-11)", "method": "One unstrained sheet on a slab of the contact, relaxed in r²SCAN+rVV10 by our DFT code, with 0.1 eV of Gaussian smearing, from a structure that the learned potential PET-MAD had chosen and relaxed. The free sheet's HSE06 band edges, with spin–orbit shifts from r²SCAN in VASP, are placed by the electrostatic potential at the sheet's innermost atoms. The values are the cells' weighted mean.", "check_against_measurements": {"summary": "Against published spectra of 18 monolayers on clean conductors (such as those of Bruix et al.), hole barriers were 0.20 eV off (root mean square, and 0.64 at worst), and the change from one channel to another 0.13 eV off, while three monolayer transistors' electron barriers (Xing et al. and Liu et al.) were 0.16 to 0.63 eV under the calculated ones. The change from one contact to another is much less sure: in those spectra it was 0.23 eV off, no better than predicting no change (0.20), and in devices, mostly of thicker flakes that were calculated as one sheet, it was 0.34 eV off against 0.42, a gain that rests on one laboratory's series, with only 5 of 14 large calculated changes measured at half their size or more. One more measured contact gave no result, as its relaxation didn't settle. A later comparison, with one spectrum each of MoSSe, WSSe, PtTe₂, phosphorene, arsenene and PbI₂ (such as that of Sakano et al.), was worse: their hole barriers were 0.38 eV off (0.73 for phosphorene), and a change of channel 0.41 eV, against 0.73 for predicting none. Beyond those, only the dichalcogenides of Mo and W, PtSe₂, InSe and GaSe were compared. The other properties, the metallic compounds and most of the other contacts weren't.", "properties": {"electron barrier": {"bar": "missed, with an error of 0.23 eV in a change of contact in spectra, against 0.20 for predicting no change, though it met the bar in devices and, over all the spectra, for a change of channel", "least_change_taken_as_resolved": "0.45 eV"}, "hole barrier": {"bar": "missed, with an error of 0.23 eV in a change of contact in spectra, against 0.20 for predicting no change, though it met the bar in devices and, over all the spectra, for a change of channel", "least_change_taken_as_resolved": "0.45 eV"}}, "failed": {"a barrier's change between two contacts, against spectra": "an error in a change of 0.23 eV, against a bar of 0.40 and 0.20 for predicting no change, though it beat that against devices"}}, "limits": "This is an ideal, clean and static contact to an undoped sheet, unlike a metal that is evaporated straight onto one. The free sheet's edges are moved rigidly, which leaves out the contact's screening of the gap and the mixing of their states. Barriers read from transistors can be far lower. Only pure Fe, Co and Ni have spin, and no charge density wave is looked for, though a contact's free top layer can relax into one. The sheet can shift one thin slab's work function by up to about 0.3 eV.", "caution": "Some of these results are doubtful; see the notes after them.", "definitions": "The electron barrier is the sheet's conduction edge less the Fermi level, and the hole barrier the Fermi level less its valence edge. The spacing is between the two facing planes of atoms. The work of separation parts the two without letting either relax.", "free_sheet": {"structure": "GaSe type", "lattice_A": [3.75, 3.75], "ionisation_energy_eV": 6.312, "electron_affinity_eV": 3.324}, "values": {"electron_barrier_eV": 1.648, "hole_barrier_eV": 1.34, "work_function_of_slab_underside_eV": 4.264, "vacuum_level_change_on_adding_sheet_eV": 0.717, "rigid_work_of_separation_J_per_m2": 4.593, "spacing_between_outer_planes_A": 1.825}, "cells": [{"contact_thickness": "8 planes", "contact_strains": [0.0295, -0.0424], "area_A2": 182.7, "weight": 0.5, "values": {"electron_barrier_eV": 1.645, "hole_barrier_eV": 1.343, "work_function_of_slab_underside_eV": 4.262, "vacuum_level_change_on_adding_sheet_eV": 0.716, "rigid_work_of_separation_J_per_m2": 4.59, "spacing_between_outer_planes_A": 1.826}, "largest_force_eV_per_A": 0.012, "structure_from_learned_potential": {"cell_A": [[-5.625, -9.743, 0.0], [13.126, -9.743, 0.0], [0.0, 0.0, 28.672]], "symbols": ["Ga", "Ga", "Se", "Se", "Ga", "Ga", "Se", "Se", "Ga", "Ga", "Se", "Se", "Ga", "Ga", "Se", "Se", "Ga", "Ga", "Se", "Se", "Ga", "Ga", "Se", "Se", "Ga", "Ga", "Se", "Se", "Ga", "Ga", "Se", "Se", "Ga", "Ga", "Se", "Se", "Ga", "Ga", "Se", "Se", "Ga", "Ga", "Se", "Se", "Ga", "Ga", "Se", "Se", "Ga", "Ga", "Se", "Se", "Ga", "Ga", "Se", "Se", "Ga", "Ga", "Se", "Se", "Ti", "Ti", "Ti", "Ti", "Ti", "Ti", "Ti", "Ti", "Ti", "Ti", "Ti", "Ti", "Ti", "Ti", "Ti", "Ti", "Ti", "Ti", "Ti", "Ti", "Ti", "Ti", "Ti", "Ti", "Ti", "Ti", "Ti", "Ti", "Ti", "Ti", "Ti", "Ti", "Ti", "Ti", "Ti", "Ti", "Ti", "Ti", "Ti", "Ti", "Ti", "Ti", "Ti", "Ti", "Ti", "Ti", "Ti", "Ti", "Ti", "Ti", "Ti", "Ti", "Ti", "Ti", "Ti", "Ti", "Ti", "Ti", "Ti", "Ti", "Ti", "Ti", "Ti", "Ti", "Ti", "Ti", "Ti", "Ti", "Ti", "Ti", "Ti", "Ti", "Ti", "Ti", "Ti", "Ti", "Ti", "Ti", "Ti", "Ti", "Ti", "Ti", "Ti", "Ti", "Ti", "Ti", "Ti", "Ti", "Ti", "Ti", "Ti", "Ti", "Ti", "Ti", "Ti", "Ti"], "positions_A": [[5.337, -26.15, 20.005], [5.172, -25.868, 17.49], [5.508, -24.339, 21.672], [5.119, -23.634, 16.339], [3.658, -23.147, 20.576], [3.477, -22.793, 18.136], [3.563, -20.903, 21.646], [2.299, -20.234, 15.499], [1.772, -19.938, 20.229], [1.991, -20.76, 17.9], [1.649, -17.596, 20.972], [1.674, -16.869, 15.94], [11.291, -29.647, 19.649], [12.362, -30.788, 17.759], [11.112, -27.372, 20.539], [11.102, -27.114, 15.7], [9.176, -26.132, 19.524], [10.282, -24.973, 17.612], [9.295, -24.218, 21.148], [9.214, -23.965, 15.476], [7.218, -23.178, 20.336], [6.667, -22.264, 18.115], [7.38, -20.904, 21.397], [5.687, -19.94, 15.564], [5.403, -19.804, 20.388], [4.866, -20.466, 18.077], [5.385, -17.62, 21.509], [5.141, -16.616, 15.792], [3.696, -16.634, 20.013], [3.62, -15.883, 17.645], [3.496, -14.395, 21.124], [2.837, -13.607, 15.294], [13.063, -26.268, 19.537], [12.697, -25.676, 17.152], [12.919, -24.01, 20.536], [12.771, -23.591, 15.544], [10.808, -23.034, 19.59], [9.153, -22.346, 17.592], [11.074, -20.89, 20.775], [10.245, -20.525, 15.954], [9.024, -19.81, 19.893], [8.176, -19.462, 17.452], [9.225, -17.688, 21.164], [8.707, -16.955, 16.397], [7.228, -16.556, 20.283], [6.919, -15.884, 17.868], [7.36, -14.494, 21.665], [6.519, -13.624, 15.375], [5.605, -13.366, 20.356], [6.412, -13.43, 17.96], [5.396, -11.097, 21.337], [4.406, -10.759, 15.396], [14.961, -23.017, 19.574], [16.528, -23.179, 17.704], [14.786, -20.77, 20.574], [14.235, -20.349, 15.755], [12.817, -19.782, 19.486], [12.368, -19.478, 17.047], [12.98, -17.627, 20.654], [12.582, -17.214, 16.052], [0.02, 0.005, 13.775], [-1.396, -2.434, 13.951], [3.615, -4.221, 13.743], [-2.808, -4.876, 13.88], [2.412, -6.478, 13.833], [7.574, -8.545, 13.882], [-4.2, -7.277, 13.851], [0.999, -8.859, 13.875], [6.186, -11.028, 13.79], [-0.511, -11.495, 13.958], [4.691, -13.414, 13.732], [3.265, -15.882, 14.056], [10.723, -8.417, 13.773], [9.48, -10.766, 13.592], [1.509, -2.46, 13.681], [8.034, -13.15, 13.531], [0.063, -4.936, 13.574], [5.477, -6.52, 14.029], [6.47, -15.646, 13.761], [-1.353, -7.353, 13.627], [4.095, -8.98, 13.598], [-2.738, -9.78, 13.573], [2.597, -11.438, 13.738], [1.155, -13.876, 13.517], [7.138, -17.612, 11.661], [11.358, -10.305, 11.661], [-2.081, -11.929, 11.661], [9.951, -12.74, 11.661], [2.138, -4.621, 11.661], [7.451, -6.245, 11.661], [8.545, -15.176, 11.661], [0.732, -7.057, 11.661], [6.045, -8.681, 11.661], [-0.674, -9.493, 11.661], [4.638, -11.117, 11.661], [3.232, -13.552, 11.661], [4.656, -16.082, 11.453], [8.875, -8.774, 11.453], [-4.563, -10.398, 11.453], [7.469, -11.21, 11.453], [-0.344, -3.091, 11.453], [4.969, -4.715, 11.453], [6.062, -13.646, 11.453], [-1.75, -5.526, 11.453], [3.562, -7.15, 11.453], [-3.157, -7.962, 11.453], [2.156, -9.586, 11.453], [0.75, -12.022, 11.453], [6.776, -15.738, 9.39], [10.996, -8.43, 9.39], [-2.443, -10.054, 9.39], [9.589, -10.866, 9.39], [1.776, -2.746, 9.39], [1.464, -14.114, 9.39], [8.183, -13.302, 9.39], [0.37, -5.182, 9.39], [5.683, -6.806, 9.39], [-1.036, -7.618, 9.39], [4.276, -9.242, 9.39], [2.87, -11.678, 9.39], [4.294, -14.207, 9.057], [8.513, -6.9, 9.057], [8.201, -18.267, 9.057], [7.107, -9.336, 9.057], [12.42, -10.96, 9.057], [-1.019, -12.583, 9.057], [5.7, -11.771, 9.057], [11.013, -13.395, 9.057], [3.2, -5.276, 9.057], [9.607, -15.831, 9.057], [1.794, -7.712, 9.057], [0.388, -10.148, 9.057], [6.414, -13.863, 7.269], [5.008, -16.299, 7.269], [-2.805, -8.179, 7.269], [9.227, -8.991, 7.269], [-4.211, -10.615, 7.269], [1.102, -12.239, 7.269], [7.821, -11.427, 7.269], [0.008, -3.308, 7.269], [5.321, -4.932, 7.269], [-1.398, -5.744, 7.269], [3.914, -7.367, 7.269], [2.508, -9.803, 7.269], [3.932, -12.333, 7.0], [2.526, -14.768, 7.0], [7.839, -16.392, 7.0], [6.745, -7.461, 7.0], [12.058, -9.085, 7.0], [-1.381, -10.709, 7.0], [5.338, -9.897, 7.0], [10.651, -11.521, 7.0], [2.838, -3.401, 7.0], [9.245, -13.957, 7.0], [1.432, -5.837, 7.0], [0.026, -8.273, 7.0]]}, "structure_after_dft": {"cell_A": [[-5.625, -9.743, 0.0], [13.126, -9.743, 0.0], [0.0, 0.0, 28.672]], "symbols": ["Ga", "Ga", "Se", "Se", "Ga", "Ga", "Se", "Se", "Ga", "Ga", "Se", "Se", "Ga", "Ga", "Se", "Se", "Ga", "Ga", "Se", "Se", "Ga", "Ga", "Se", "Se", "Ga", "Ga", "Se", "Se", "Ga", "Ga", "Se", "Se", "Ga", "Ga", "Se", "Se", "Ga", "Ga", "Se", "Se", "Ga", "Ga", "Se", "Se", "Ga", "Ga", "Se", "Se", "Ga", "Ga", "Se", "Se", "Ga", "Ga", "Se", "Se", "Ga", "Ga", "Se", "Se", "Ti", "Ti", "Ti", "Ti", "Ti", "Ti", "Ti", "Ti", "Ti", "Ti", "Ti", "Ti", "Ti", "Ti", "Ti", "Ti", "Ti", "Ti", "Ti", "Ti", "Ti", "Ti", "Ti", "Ti", "Ti", "Ti", "Ti", "Ti", "Ti", "Ti", "Ti", "Ti", "Ti", "Ti", "Ti", "Ti", "Ti", "Ti", "Ti", "Ti", "Ti", "Ti", "Ti", "Ti", "Ti", "Ti", "Ti", "Ti", "Ti", "Ti", "Ti", "Ti", "Ti", "Ti", "Ti", "Ti", "Ti", "Ti", "Ti", "Ti", "Ti", "Ti", "Ti", "Ti", "Ti", "Ti", "Ti", "Ti", "Ti", "Ti", "Ti", "Ti", "Ti", "Ti", "Ti", "Ti", "Ti", "Ti", "Ti", "Ti", "Ti", "Ti", "Ti", "Ti", "Ti", "Ti", "Ti", "Ti", "Ti", "Ti", "Ti", "Ti", "Ti", "Ti", "Ti", "Ti"], "positions_A": [[5.603, -25.906, 19.81], [5.586, -25.545, 17.354], [5.734, -23.98, 21.296], [5.401, -23.333, 16.292], [3.751, -22.885, 20.396], [3.584, -22.22, 18.069], [3.757, -20.651, 21.538], [2.203, -19.976, 15.535], [1.913, -19.697, 20.215], [1.626, -20.465, 17.905], [1.79, -17.388, 21.023], [1.877, -16.793, 16.086], [11.376, -29.479, 19.708], [12.225, -30.681, 17.76], [11.241, -27.195, 20.598], [11.254, -27.151, 15.863], [9.26, -25.989, 19.638], [10.394, -25.194, 17.61], [9.41, -23.91, 20.997], [9.295, -23.931, 15.548], [7.456, -22.861, 19.911], [7.245, -21.83, 17.672], [7.616, -20.541, 20.84], [5.445, -20.008, 15.432], [5.483, -19.508, 20.154], [5.23, -20.364, 17.91], [5.592, -17.402, 21.357], [5.38, -16.61, 15.918], [3.798, -16.417, 20.004], [3.741, -15.738, 17.639], [3.662, -14.189, 21.12], [2.83, -13.563, 15.333], [13.196, -26.094, 19.605], [12.91, -25.626, 17.211], [13.034, -23.848, 20.62], [12.8, -23.583, 15.619], [11.071, -22.927, 19.472], [9.764, -22.199, 17.443], [11.084, -20.592, 20.316], [11.064, -20.428, 16.067], [9.108, -19.487, 19.085], [8.518, -19.674, 16.443], [9.407, -17.528, 20.633], [9.051, -16.377, 16.25], [7.374, -16.303, 20.089], [7.154, -15.621, 17.72], [7.571, -14.335, 21.587], [6.633, -13.444, 15.378], [5.753, -13.168, 20.369], [6.649, -13.185, 18.03], [5.563, -10.912, 21.352], [4.442, -10.802, 15.333], [15.027, -22.834, 19.595], [16.548, -23.053, 17.726], [14.921, -20.631, 20.74], [14.349, -20.401, 15.71], [13.121, -19.506, 19.582], [12.91, -19.151, 17.19], [13.08, -17.399, 20.811], [12.92, -17.016, 15.883], [-0.102, -0.231, 13.876], [-1.582, -2.705, 13.989], [3.657, -4.268, 13.788], [-2.947, -5.147, 14.106], [2.44, -6.565, 13.987], [7.583, -8.272, 13.898], [-4.329, -7.55, 13.926], [1.0, -8.875, 13.889], [6.259, -10.938, 13.759], [-0.491, -11.482, 13.969], [4.736, -13.302, 13.8], [3.445, -15.761, 14.102], [10.721, -8.284, 13.725], [9.35, -10.672, 13.606], [1.375, -2.545, 13.679], [8.137, -13.121, 13.524], [-0.028, -5.0, 13.726], [5.409, -6.465, 14.147], [6.513, -15.538, 13.796], [-1.455, -7.419, 13.615], [4.058, -8.955, 13.63], [-2.857, -9.879, 13.735], [2.581, -11.432, 13.679], [1.172, -13.88, 13.545], [7.138, -17.612, 11.685], [11.358, -10.305, 11.685], [-2.081, -11.929, 11.685], [9.951, -12.74, 11.685], [2.138, -4.621, 11.685], [7.451, -6.245, 11.685], [8.545, -15.176, 11.685], [0.732, -7.057, 11.685], [6.045, -8.681, 11.685], [-0.674, -9.493, 11.685], [4.638, -11.117, 11.685], [3.232, -13.552, 11.685], [4.656, -16.082, 11.477], [8.875, -8.774, 11.477], [-4.563, -10.398, 11.477], [7.469, -11.21, 11.477], [-0.344, -3.091, 11.477], [4.969, -4.715, 11.477], [6.062, -13.646, 11.477], [-1.75, -5.526, 11.477], [3.562, -7.15, 11.477], [-3.157, -7.962, 11.477], [2.156, -9.586, 11.477], [0.75, -12.022, 11.477], [6.776, -15.738, 9.455], [10.996, -8.43, 9.455], [-2.443, -10.054, 9.455], [9.589, -10.866, 9.455], [1.776, -2.746, 9.455], [1.464, -14.114, 9.455], [8.183, -13.302, 9.455], [0.37, -5.182, 9.455], [5.683, -6.806, 9.455], [-1.036, -7.618, 9.455], [4.276, -9.242, 9.455], [2.87, -11.678, 9.455], [4.294, -14.207, 9.179], [8.513, -6.9, 9.179], [8.201, -18.267, 9.179], [7.107, -9.336, 9.179], [12.42, -10.96, 9.179], [-1.019, -12.583, 9.179], [5.7, -11.771, 9.179], [11.013, -13.395, 9.179], [3.2, -5.276, 9.179], [9.607, -15.831, 9.179], [1.794, -7.712, 9.179], [0.388, -10.148, 9.179], [6.414, -13.863, 7.341], [5.008, -16.299, 7.341], [-2.805, -8.179, 7.341], [9.227, -8.991, 7.341], [-4.211, -10.615, 7.341], [1.102, -12.239, 7.341], [7.821, -11.427, 7.341], [0.008, -3.308, 7.341], [5.321, -4.932, 7.341], [-1.398, -5.744, 7.341], [3.914, -7.367, 7.341], [2.508, -9.803, 7.341], [3.932, -12.333, 7.064], [2.526, -14.768, 7.064], [7.839, -16.392, 7.064], [6.745, -7.461, 7.064], [12.058, -9.085, 7.064], [-1.381, -10.709, 7.064], [5.338, -9.897, 7.064], [10.651, -11.521, 7.064], [2.838, -3.401, 7.064], [9.245, -13.957, 7.064], [1.432, -5.837, 7.064], [0.026, -8.273, 7.064]]}}, {"contact_thickness": "10 planes", "contact_strains": [0.0295, -0.0424], "area_A2": 182.7, "weight": 0.5, "values": {"electron_barrier_eV": 1.651, "hole_barrier_eV": 1.337, "work_function_of_slab_underside_eV": 4.266, "vacuum_level_change_on_adding_sheet_eV": 0.719, "rigid_work_of_separation_J_per_m2": 4.596, "spacing_between_outer_planes_A": 1.824}, "largest_force_eV_per_A": 0.023, "structure_from_learned_potential": {"cell_A": [[-5.625, -9.743, 0.0], [13.126, -9.743, 0.0], [0.0, 0.0, 30.912]], "symbols": ["Ga", "Ga", "Se", "Se", "Ga", "Ga", "Se", "Se", "Ga", "Ga", "Se", "Se", "Ga", "Ga", "Se", "Se", "Ga", "Ga", "Se", "Se", "Ga", "Ga", "Se", "Se", "Ga", "Ga", "Se", "Se", "Ga", "Ga", "Se", "Se", "Ga", "Ga", "Se", "Se", "Ga", "Ga", "Se", "Se", "Ga", "Ga", "Se", "Se", "Ga", "Ga", "Se", "Se", "Ga", "Ga", "Se", "Se", "Ga", "Ga", "Se", "Se", "Ga", "Ga", "Se", "Se", "Ti", "Ti", "Ti", "Ti", "Ti", "Ti", "Ti", "Ti", "Ti", "Ti", "Ti", "Ti", "Ti", "Ti", "Ti", "Ti", "Ti", "Ti", "Ti", "Ti", "Ti", "Ti", "Ti", "Ti", "Ti", "Ti", "Ti", "Ti", "Ti", "Ti", "Ti", "Ti", "Ti", "Ti", "Ti", "Ti", "Ti", "Ti", "Ti", "Ti", "Ti", "Ti", "Ti", "Ti", "Ti", "Ti", "Ti", "Ti", "Ti", "Ti", "Ti", "Ti", "Ti", "Ti", "Ti", "Ti", "Ti", "Ti", "Ti", "Ti", "Ti", "Ti", "Ti", "Ti", "Ti", "Ti", "Ti", "Ti", "Ti", "Ti", "Ti", "Ti", "Ti", "Ti", "Ti", "Ti", "Ti", "Ti", "Ti", "Ti", "Ti", "Ti", "Ti", "Ti", "Ti", "Ti", "Ti", "Ti", "Ti", "Ti", "Ti", "Ti", "Ti", "Ti", "Ti", "Ti", "Ti", "Ti", "Ti", "Ti", "Ti", "Ti", "Ti", "Ti", "Ti", "Ti", "Ti", "Ti", "Ti", "Ti", "Ti", "Ti", "Ti", "Ti", "Ti", "Ti", "Ti", "Ti", "Ti", "Ti"], "positions_A": [[5.326, -26.112, 22.234], [5.202, -25.807, 19.738], [5.519, -24.279, 23.85], [5.063, -23.572, 18.599], [3.624, -23.15, 22.804], [3.466, -22.647, 20.398], [3.556, -20.878, 23.802], [2.289, -20.238, 17.72], [1.734, -19.878, 22.447], [1.897, -20.66, 20.114], [1.622, -17.542, 23.232], [1.723, -16.865, 18.183], [11.293, -29.609, 21.868], [12.349, -30.78, 19.982], [11.092, -27.316, 22.772], [11.124, -27.103, 18.0], [9.123, -26.111, 21.754], [10.283, -25.128, 19.774], [9.247, -24.142, 23.305], [9.22, -23.934, 17.7], [7.18, -23.103, 22.477], [6.642, -22.115, 20.302], [7.372, -20.848, 23.611], [5.718, -19.922, 17.79], [5.41, -19.705, 22.619], [4.851, -20.362, 20.329], [5.341, -17.557, 23.81], [5.185, -16.644, 18.087], [3.672, -16.575, 22.291], [3.626, -15.909, 19.889], [3.487, -14.322, 23.368], [2.851, -13.582, 17.549], [13.064, -26.211, 21.832], [12.78, -25.692, 19.429], [12.888, -23.949, 22.769], [12.788, -23.62, 17.8], [10.796, -22.987, 21.753], [9.167, -22.301, 19.804], [11.07, -20.865, 23.004], [10.226, -20.478, 18.205], [9.034, -19.763, 22.131], [8.192, -19.438, 19.702], [9.209, -17.642, 23.393], [8.74, -16.927, 18.656], [7.179, -16.532, 22.537], [6.909, -15.879, 20.082], [7.317, -14.46, 23.912], [6.52, -13.626, 17.673], [5.583, -13.301, 22.583], [6.505, -13.367, 20.254], [5.376, -11.064, 23.592], [4.416, -10.722, 17.63], [14.929, -22.955, 21.814], [16.518, -23.194, 19.985], [14.778, -20.716, 22.809], [14.229, -20.371, 18.01], [12.804, -19.74, 21.708], [12.349, -19.464, 19.278], [12.956, -17.602, 22.906], [12.58, -17.178, 18.29], [-0.003, -0.044, 16.01], [-1.391, -2.487, 16.239], [3.631, -4.229, 15.994], [-2.815, -4.89, 16.143], [2.457, -6.5, 16.087], [7.606, -8.535, 16.1], [-4.231, -7.296, 16.096], [1.012, -8.867, 16.151], [6.205, -10.997, 16.002], [-0.507, -11.492, 16.184], [4.715, -13.376, 16.001], [3.301, -15.871, 16.33], [10.732, -8.392, 15.988], [9.527, -10.75, 15.867], [1.498, -2.463, 15.909], [8.047, -13.141, 15.838], [0.054, -4.967, 15.827], [5.494, -6.5, 16.305], [6.457, -15.621, 16.025], [-1.372, -7.37, 15.867], [4.095, -8.972, 15.823], [-2.754, -9.793, 15.799], [2.6, -11.425, 15.972], [1.184, -13.881, 15.755], [7.138, -17.612, 13.91], [11.358, -10.305, 13.91], [-2.081, -11.929, 13.91], [9.951, -12.74, 13.91], [2.138, -4.621, 13.91], [7.451, -6.245, 13.91], [8.545, -15.176, 13.91], [0.732, -7.057, 13.91], [6.045, -8.681, 13.91], [-0.674, -9.493, 13.91], [4.638, -11.117, 13.91], [3.232, -13.552, 13.91], [4.656, -16.082, 13.682], [8.875, -8.774, 13.682], [-4.563, -10.398, 13.682], [7.469, -11.21, 13.682], [-0.344, -3.091, 13.682], [4.969, -4.715, 13.682], [6.062, -13.646, 13.682], [-1.75, -5.526, 13.682], [3.562, -7.15, 13.682], [-3.157, -7.962, 13.682], [2.156, -9.586, 13.682], [0.75, -12.022, 13.682], [6.776, -15.738, 11.663], [10.996, -8.43, 11.663], [-2.443, -10.054, 11.663], [9.589, -10.866, 11.663], [1.776, -2.746, 11.663], [1.464, -14.114, 11.663], [8.183, -13.302, 11.663], [0.37, -5.182, 11.663], [5.683, -6.806, 11.663], [-1.036, -7.618, 11.663], [4.276, -9.242, 11.663], [2.87, -11.678, 11.663], [4.294, -14.207, 11.381], [8.513, -6.9, 11.381], [8.201, -18.267, 11.381], [7.107, -9.336, 11.381], [12.42, -10.96, 11.381], [-1.019, -12.583, 11.381], [5.7, -11.771, 11.381], [11.013, -13.395, 11.381], [3.2, -5.276, 11.381], [9.607, -15.831, 11.381], [1.794, -7.712, 11.381], [0.388, -10.148, 11.381], [6.414, -13.863, 9.408], [5.008, -16.299, 9.408], [-2.805, -8.179, 9.408], [9.227, -8.991, 9.408], [-4.211, -10.615, 9.408], [1.102, -12.239, 9.408], [7.821, -11.427, 9.408], [0.008, -3.308, 9.408], [5.321, -4.932, 9.408], [-1.398, -5.744, 9.408], [3.914, -7.367, 9.408], [2.508, -9.803, 9.408], [3.932, -12.333, 9.047], [2.526, -14.768, 9.047], [7.839, -16.392, 9.047], [6.745, -7.461, 9.047], [12.058, -9.085, 9.047], [-1.381, -10.709, 9.047], [5.338, -9.897, 9.047], [10.651, -11.521, 9.047], [2.838, -3.401, 9.047], [9.245, -13.957, 9.047], [1.432, -5.837, 9.047], [0.026, -8.273, 9.047], [6.052, -11.988, 7.279], [4.646, -14.424, 7.279], [-3.167, -6.305, 7.279], [8.865, -7.117, 7.279], [-4.573, -8.741, 7.279], [0.74, -10.365, 7.279], [7.459, -9.553, 7.279], [-0.354, -1.433, 7.279], [-0.667, -12.8, 7.279], [-1.76, -3.869, 7.279], [3.552, -5.493, 7.279], [2.146, -7.929, 7.279], [3.57, -10.458, 7.0], [2.164, -12.894, 7.0], [7.477, -14.518, 7.0], [6.383, -5.586, 7.0], [6.07, -16.954, 7.0], [-1.743, -8.834, 7.0], [4.976, -8.022, 7.0], [10.289, -9.646, 7.0], [-3.149, -11.27, 7.0], [8.883, -12.082, 7.0], [1.07, -3.962, 7.0], [-0.336, -6.398, 7.0]]}, "structure_after_dft": {"cell_A": [[-5.625, -9.743, 0.0], [13.126, -9.743, 0.0], [0.0, 0.0, 30.912]], "symbols": ["Ga", "Ga", "Se", "Se", "Ga", "Ga", "Se", "Se", "Ga", "Ga", "Se", "Se", "Ga", "Ga", "Se", "Se", "Ga", "Ga", "Se", "Se", "Ga", "Ga", "Se", "Se", "Ga", "Ga", "Se", "Se", "Ga", "Ga", "Se", "Se", "Ga", "Ga", "Se", "Se", "Ga", "Ga", "Se", "Se", "Ga", "Ga", "Se", "Se", "Ga", "Ga", "Se", "Se", "Ga", "Ga", "Se", "Se", "Ga", "Ga", "Se", "Se", "Ga", "Ga", "Se", "Se", "Ti", "Ti", "Ti", "Ti", "Ti", "Ti", "Ti", "Ti", "Ti", "Ti", "Ti", "Ti", "Ti", "Ti", "Ti", "Ti", "Ti", "Ti", "Ti", "Ti", "Ti", "Ti", "Ti", "Ti", "Ti", "Ti", "Ti", "Ti", "Ti", "Ti", "Ti", "Ti", "Ti", "Ti", "Ti", "Ti", "Ti", "Ti", "Ti", "Ti", "Ti", "Ti", "Ti", "Ti", "Ti", "Ti", "Ti", "Ti", "Ti", "Ti", "Ti", "Ti", "Ti", "Ti", "Ti", "Ti", "Ti", "Ti", "Ti", "Ti", "Ti", "Ti", "Ti", "Ti", "Ti", "Ti", "Ti", "Ti", "Ti", "Ti", "Ti", "Ti", "Ti", "Ti", "Ti", "Ti", "Ti", "Ti", "Ti", "Ti", "Ti", "Ti", "Ti", "Ti", "Ti", "Ti", "Ti", "Ti", "Ti", "Ti", "Ti", "Ti", "Ti", "Ti", "Ti", "Ti", "Ti", "Ti", "Ti", "Ti", "Ti", "Ti", "Ti", "Ti", "Ti", "Ti", "Ti", "Ti", "Ti", "Ti", "Ti", "Ti", "Ti", "Ti", "Ti", "Ti", "Ti", "Ti", "Ti", "Ti"], "positions_A": [[5.581, -25.889, 22.048], [5.552, -25.532, 19.594], [5.717, -23.962, 23.531], [5.396, -23.318, 18.529], [3.731, -22.872, 22.63], [3.563, -22.196, 20.305], [3.743, -20.635, 23.764], [2.202, -19.942, 17.772], [1.896, -19.679, 22.447], [1.611, -20.45, 20.137], [1.776, -17.369, 23.251], [1.866, -16.767, 18.317], [11.361, -29.459, 21.946], [12.212, -30.644, 19.989], [11.226, -27.174, 22.829], [11.214, -27.134, 18.075], [9.243, -25.969, 21.874], [10.373, -25.181, 19.841], [9.396, -23.892, 23.232], [9.298, -23.909, 17.776], [7.44, -22.844, 22.148], [7.234, -21.814, 19.908], [7.599, -20.524, 23.074], [5.441, -19.992, 17.658], [5.468, -19.49, 22.38], [5.219, -20.347, 20.135], [5.574, -17.384, 23.585], [5.364, -16.585, 18.144], [3.783, -16.392, 22.238], [3.73, -15.709, 19.872], [3.646, -14.17, 23.366], [2.83, -13.533, 17.564], [13.184, -26.081, 21.828], [12.88, -25.613, 19.436], [13.025, -23.833, 22.842], [12.812, -23.55, 17.866], [11.059, -22.912, 21.705], [9.754, -22.182, 19.677], [11.072, -20.576, 22.551], [11.058, -20.41, 18.306], [9.097, -19.466, 21.323], [8.505, -19.654, 18.684], [9.388, -17.51, 22.879], [9.02, -16.356, 18.481], [7.36, -16.282, 22.323], [7.128, -15.59, 19.957], [7.555, -14.317, 23.829], [6.648, -13.42, 17.6], [5.737, -13.141, 22.616], [6.602, -13.163, 20.272], [5.546, -10.883, 23.595], [4.445, -10.777, 17.558], [15.026, -22.816, 21.832], [16.546, -23.024, 19.958], [14.908, -20.613, 22.975], [14.358, -20.357, 17.948], [13.108, -19.488, 21.816], [12.895, -19.128, 19.425], [13.063, -17.381, 23.044], [12.881, -16.99, 18.123], [-0.1, -0.213, 16.106], [-1.583, -2.692, 16.221], [3.682, -4.212, 16.026], [-2.947, -5.143, 16.352], [2.467, -6.488, 16.188], [7.59, -8.238, 16.132], [-4.317, -7.54, 16.153], [1.018, -8.828, 16.132], [6.268, -10.912, 15.993], [-0.479, -11.433, 16.204], [4.74, -13.273, 16.034], [3.448, -15.726, 16.34], [10.712, -8.268, 15.953], [9.342, -10.661, 15.837], [1.358, -2.542, 15.898], [8.143, -13.118, 15.741], [-0.043, -5.002, 15.965], [5.416, -6.444, 16.408], [6.534, -15.528, 16.037], [-1.459, -7.421, 15.842], [4.06, -8.934, 15.846], [-2.87, -9.884, 15.971], [2.579, -11.408, 15.914], [1.17, -13.866, 15.776], [7.138, -17.612, 13.924], [11.358, -10.305, 13.924], [-2.081, -11.929, 13.924], [9.951, -12.74, 13.924], [2.138, -4.621, 13.924], [7.451, -6.245, 13.924], [8.545, -15.176, 13.924], [0.732, -7.057, 13.924], [6.045, -8.681, 13.924], [-0.674, -9.493, 13.924], [4.638, -11.117, 13.924], [3.232, -13.552, 13.924], [4.656, -16.082, 13.698], [8.875, -8.774, 13.698], [-4.563, -10.398, 13.698], [7.469, -11.21, 13.698], [-0.344, -3.091, 13.698], [4.969, -4.715, 13.698], [6.062, -13.646, 13.698], [-1.75, -5.526, 13.698], [3.562, -7.15, 13.698], [-3.157, -7.962, 13.698], [2.156, -9.586, 13.698], [0.75, -12.022, 13.698], [6.776, -15.738, 11.706], [10.996, -8.43, 11.706], [-2.443, -10.054, 11.706], [9.589, -10.866, 11.706], [1.776, -2.746, 11.706], [1.464, -14.114, 11.706], [8.183, -13.302, 11.706], [0.37, -5.182, 11.706], [5.683, -6.806, 11.706], [-1.036, -7.618, 11.706], [4.276, -9.242, 11.706], [2.87, -11.678, 11.706], [4.294, -14.207, 11.431], [8.513, -6.9, 11.431], [8.201, -18.267, 11.431], [7.107, -9.336, 11.431], [12.42, -10.96, 11.431], [-1.019, -12.583, 11.431], [5.7, -11.771, 11.431], [11.013, -13.395, 11.431], [3.2, -5.276, 11.431], [9.607, -15.831, 11.431], [1.794, -7.712, 11.431], [0.388, -10.148, 11.431], [6.414, -13.863, 9.458], [5.008, -16.299, 9.458], [-2.805, -8.179, 9.458], [9.227, -8.991, 9.458], [-4.211, -10.615, 9.458], [1.102, -12.239, 9.458], [7.821, -11.427, 9.458], [0.008, -3.308, 9.458], [5.321, -4.932, 9.458], [-1.398, -5.744, 9.458], [3.914, -7.367, 9.458], [2.508, -9.803, 9.458], [3.932, -12.333, 9.171], [2.526, -14.768, 9.171], [7.839, -16.392, 9.171], [6.745, -7.461, 9.171], [12.058, -9.085, 9.171], [-1.381, -10.709, 9.171], [5.338, -9.897, 9.171], [10.651, -11.521, 9.171], [2.838, -3.401, 9.171], [9.245, -13.957, 9.171], [1.432, -5.837, 9.171], [0.026, -8.273, 9.171], [6.052, -11.988, 7.339], [4.646, -14.424, 7.339], [-3.167, -6.305, 7.339], [8.865, -7.117, 7.339], [-4.573, -8.741, 7.339], [0.74, -10.365, 7.339], [7.459, -9.553, 7.339], [-0.354, -1.433, 7.339], [-0.667, -12.8, 7.339], [-1.76, -3.869, 7.339], [3.552, -5.493, 7.339], [2.146, -7.929, 7.339], [3.57, -10.458, 7.056], [2.164, -12.894, 7.056], [7.477, -14.518, 7.056], [6.383, -5.586, 7.056], [6.07, -16.954, 7.056], [-1.743, -8.834, 7.056], [4.976, -8.022, 7.056], [10.289, -9.646, 7.056], [-3.149, -11.27, 7.056], [8.883, -12.082, 7.056], [1.07, -3.962, 7.056], [-0.336, -6.398, 7.056]]}}], "notes_on_the_results": {"notes": ["in the first cell, the contact's top atoms have rearranged, by up to 0.46 Å over the learned potential's relaxation and DFT's, while the slab's underside was held flat, so the barriers and the step in the vacuum level include any change that this makes in the contact", "in the first cell, the atoms of the sheet's lowest plane lie from 1.41 to 2.37 Å over the contact's top plane, and the barriers are means over places that differ by up to 0.80 eV", "in the second cell, the contact's top atoms have rearranged, by up to 0.50 Å over the learned potential's relaxation and DFT's, while the slab's underside was held flat, so the barriers and the step in the vacuum level include any change that this makes in the contact", "in the second cell, the atoms of the sheet's lowest plane lie from 1.40 to 2.37 Å over the contact's top plane, and the barriers are means over places that differ by up to 0.79 eV", "a bond in the sheet has changed by over 10%, so the barriers only say where the free sheet's edges would lie"]}, "run_times": ["starting structure from the learned potential PET-MAD, 2 runs (156 to 180 atoms): 213 to 264 s each on 16 vCPUs (AMD EPYC).", "r²SCAN+rVV10 relaxation in our DFT code, 5 runs (156 to 180 atoms): 946 to 5,832 s each on 60 vCPUs (AMD EPYC, Intel Xeon).", "r²SCAN+rVV10 single point in our DFT code, 2 runs (156 to 180 atoms): 507 to 592 s each on 60 vCPUs (Intel Xeon).", "r²SCAN+rVV10 single points on the whole and its two parts in our DFT code, 2 runs (156 to 180 atoms): 816 to 975 s each on 60 vCPUs (Intel Xeon)."]}